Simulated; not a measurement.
{"formula": "CeNiAl4", "space_group": "Cmcm", "property": "surface energy and work function", "of": {"face": "(0 0 1)", "terminations": ["Al, with Al at 0.35 Å and CeNiAl at 1.65 Å beneath it as cut", "Al, with CeNiAl at 1.29 Å beneath it as cut"]}, "method": {"name": "r²SCAN on a slab", "program": "dft", "known_error": "In our r²SCAN tests on four faces of Fe and Ni, work functions were 0.25 to 1.0 eV too low, and Fe's mean surface energy matched measurement; other magnets' are untested."}, "notes": ["The slab was started in the crystal's magnetic order, and no other was tried at the face.", "Its f electrons can settle in other orbitals than the crystal's, which isn't checked directly. In our tests that moved a metal's surface energy by about 0.1 J/m², and made an oxide's far too high.", "The surface stress is rough: in our test on one face of a metal, it went from 0.8 to 1.9 N/m with the mesh and the thickness.", "The moments are sizes, for each element's outermost atoms, however deep those lie. Each is within a sphere whose radius is about 0.4 of its atom's shortest bond, so a change in that bond at the face changes the value by that alone.", "The cut breaks 24.9 Ce–Al (3.10 to 3.33 Å), 18.7 Al–Al (2.85 to 3.30 Å) and 6.2 Ni–Al (2.39 Å) bonds per nm², for the two new faces together.", "The slab's two sides differ, so its energy and stress are their means, and any pair of numbers is in the order of the terminations.", "The slab is bare and stoichiometric. A learned potential (PET-OMat) chose its cut and starting positions, from which r²SCAN relaxed it, with its middle held. A reconstruction may have been missed, and no other thickness was tried.", "The remaining notes are on the crystal's structure and ground state.", "r²SCAN leaves the 4f electron of trivalent Ce at the Fermi level, which can make an insulator a metal. A partly filled 4f shell has several states in r²SCAN, and a calculation can end in one that is up to 0.1 eV per atom above the lowest.", "r²SCAN can give a metal moments that are too large, or that the real one lacks, and can choose the wrong order."], "caution": "The crystal's structure or ground state is in some doubt; see the notes after the results.", "structure": {"cell": {"a": 4.113, "b": 15.631, "c": 6.597}, "sites": [["Ce", "4c", 0, 0.3856, 0.25], ["Ni", "4c", 0, 0.7257, 0.25], ["Al", "4a", 0, 0, 0], ["Al", "4c", 0, 0.5789, 0.25], ["Al", "8f", 0, 0.1911, 0.0537]], "relaxed_in": "r²SCAN", "starting_structure": "a calculated one from the Materials Project", "slab": {"atoms": 48, "thickness_A": 13.2, "surface_cell": {"a": 8.08, "b": 8.23, "gamma": 104.7}}}, "values": {"mean_surface_energy_J_per_m2": 1.64, "work_function_eV": [4.24, 3.63], "mean_tensile_surface_stress_averaged_over_directions_N_per_m": 0.9, "outer_atoms_move_out_from_slab_middle_A": [{"Al": -0.36}, {"Al": -0.08}], "moment_within_spheres_of_topmost_atoms_μB": [{"Ce": 0.86}, {"Ce": 1.01}], "their_moment_within_spheres_in_the_crystal_μB": [{"Ce": 0.79}, {"Ce": 0.79}]}, "ground_state": {"method": "r²SCAN", "program": "dft", "energy_above_hull_meV_per_atom": 1, "magnetic_order": "antiferromagnetic"}, "notes_on_the_results": {"notes": ["Another cut of this face gives 1.62 J/m².", "The remaining notes are on the crystal's structure and ground state.", "In its magnetic order, a distortion shifts atoms by up to 0.01 Å, which is averaged out in the structure that is given."]}, "run_times": {"this_property": ["The learned potential PET-OMat, first guess at the structure, which DFT may not use (24 atoms): 7 s on 4 vCPUs (AMD EPYC).", "The learned potential PET-OMat, screening and relaxations of candidate slabs, 6 runs: from 8 s (at most 96 atoms) to 4.1 min (at most 96 atoms, 9 faces) on 16 vCPUs, summing to 11 min.", "r²SCAN relaxation in a fixed cell, 5 runs (spin-polarised, cell with vacuum): from 2.1 min (48 atoms, 25 k-points, 5 steps) to 7.9 min (120 atoms, 9 k-points, 7 steps) on 16 vCPUs (AMD EPYC), summing to 22 min.", "r²SCAN single point, 8 runs (spin-polarised): from 2.4 min (24 atoms, 490 k-points) to 13 min (120 atoms, 20 k-points, cell with vacuum) on 16 vCPUs (AMD EPYC), summing to 48 min.", "Together these used 22 vCPU-hours.", "These runs were for 5 cuts of its faces together."]}}